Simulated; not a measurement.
{"formula": "Ag2MgGaS4", "space_group": "I-4", "property": "relaxed structure and formation energy", "method": {"name": "r²SCAN", "program": "dft", "known_error": "On compounds other than oxides and halides in our tests, it missed measured formation enthalpies by 0.06 eV per atom and volumes by 1.6% on average. Its competing phases and elements may have used any of our builds. Put on one zero, their energies agreed within 0.13 meV per atom in nine of ten, but about one magnetic run in fifty ended in another state."}, "notes": ["A learned potential took the relaxation's first steps, and DFT finished it. No distortion of lower symmetry was looked for, except any that an order of spins or orbitals brings, so the crystal may be unstable against one.", "The hull is built from a list of measured and predicted phases of these elements, in the same method. Most of those were relaxed by a learned potential and then loosely by DFT, which in a few left the potential's cell as it was.", "In our tests the cohesive energies of 22 transition metals missed by 0.4 eV per atom on average, and a compound carries its elements' errors in proportion.", "The states at the Fermi level are averaged over about 0.1 eV.", "A label such as Ag1 counts that element's sites, in the structure's order.", "The formation energy is relative to fcc Ag, hcp Mg, α-Ga and orthorhombic S₈.", "Our list of phases has no other structure of this formula, so none was compared."], "caution": "Some of these results are doubtful; see the notes after them.", "structure": {"cell": {"a": 5.734, "c": 10.816}, "sites": [["Ag", "2a", 0, 0, 0], ["Ag", "2c", 0, 0.5, 0.25], ["Mg", "2b", 0, 0, 0.5], ["Ga", "2d", 0, 0.5, 0.75], ["S", "8g", 0.227, 0.2637, 0.6308]], "relaxed_in": "r²SCAN", "before_relaxation": {"source": "a calculated one from the Alexandria database", "space_group": "I-4", "cell": {"a": 5.755, "c": 10.993}, "sites": [["Ag", "2a", 0, 0, 0], ["Ag", "2c", 0, 0.5, 0.25], ["Mg", "2b", 0, 0, 0.5], ["Ga", "2d", 0, 0.5, 0.75], ["S", "8g", 0.2277, 0.263, 0.6306]]}}, "values": {"formation_energy_eV_per_atom": -0.673, "energy_above_hull_meV_per_atom": 89, "cohesive_energy_eV_per_atom": 3.44, "band_gap_eV": 0.0, "states_at_fermi_level_per_eV_per_atom": 0.75, "unenhanced_sommerfeld_coefficient_mJ_per_K2_per_mol_of_atoms": 1.78, "density_g_per_cm3": 4.09, "volume_Å3_per_atom": 22.23, "magnetic_order": "ferromagnetic", "kind_of_order_is_decided_in_this_method": false, "net_moment_μB_per_formula_unit": 0.53, "dimensions_of_bonding": 3, "is_polar": false, "nearest_neighbours_Å": {"Ga–S": 2.28, "Mg–S": 2.45, "Ag–S": 2.51}, "neighbours": {"Ag1": "4 S at 2.51 Å [AgS₄ tetrahedron]", "Ag2": "4 S at 2.53 Å [AgS₄ tetrahedron, angles 105 to 119°]", "Mg": "4 S at 2.45 Å [MgS₄ tetrahedron]", "Ga": "4 S at 2.28 Å [GaS₄ tetrahedron]", "S": "1 Ga at 2.28 Å, 1 Mg at 2.45 Å and 2 Ag at 2.51 and 2.53 Å"}, "shortest_distances_of_other_pairs_Å": {"Ag–Ag": 3.94, "Ag–Mg": 3.94, "Ag–Ga": 3.94, "Mg–Ga": 3.94}, "lowest_mixture_of_other_formulas": [{"formula": "AgGaS2", "space_group": "I-42d", "share_of_atoms": 0.5, "formation_energy_eV_per_atom": -0.634, "structure_is_from": "the Materials Project"}, {"formula": "MgS", "space_group": "Fm-3m", "share_of_atoms": 0.25, "formation_energy_eV_per_atom": -1.677, "structure_is_from": "the Materials Project"}, {"formula": "AgS2", "space_group": "Pa-3", "share_of_atoms": 0.125, "formation_energy_eV_per_atom": -0.08, "structure_is_by_analogy": true}, {"formula": "Ag2S", "space_group": "Cmcm", "share_of_atoms": 0.125, "formation_energy_eV_per_atom": -0.125, "structure_is_from": "the Materials Project"}], "energy_above_that_mixture_meV_per_atom": 89}, "notes_on_the_results": {"notes": ["Through its 4 S, each Ag shares corners with 4 Ag (Ag–S–Ag 103°), 4 Mg and 4 Ga. Through its 4 S, Mg shares corners with 8 Ag and 4 Ga. Through its 4 S, Ga shares corners with 8 Ag and 4 Mg.", "The magnetic order is undecided, since the lowest states are too close to rank with confidence. DFT often gives a metal weak moments that the real one lacks, so this one's may not be real."]}, "run_times": {"relaxation_and_ground_state": ["The learned potential PET-MAD, first guess at the structure, which DFT may not use (8 atoms): 13 s on 4 vCPUs (AMD EPYC).", "r²SCAN single point, 7 runs (8 atoms): from 9 s (6×6×6 k-mesh, light settings) to 23 s (6×6×6 k-mesh, spin-polarised, light settings) on 4 vCPUs (AMD EPYC), summing to 2.0 min.", "r²SCAN single point, 5 runs (spin-polarised): from 16 s (16 atoms, 100 k-points, light settings) to 20 s (16 atoms, 108 k-points, light settings) on 16 vCPUs (AMD EPYC), summing to 90 s.", "r²SCAN relaxation (8 atoms, 245 k-points, spin-polarised, 5 steps): 15 s on 16 vCPUs (AMD EPYC).", "r²SCAN single point with band energies, 2 runs (8 atoms, 576 k-points, spin-polarised): 26 s (bands at 3 k-points) and 27 s (bands at 168 k-points) on 16 vCPUs (AMD EPYC).", "Together these used 51 vCPU-minutes."]}}